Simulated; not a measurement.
{"material": "Ni₃Sn₄ with In on 6 of 12 Sn sites", "family": "alloyed compounds of solder joints and wire bonds", "design": {"compound": "Ni3Sn4", "pad_additive": "none", "pad_percent": 10, "solder_additive": "In", "solder_percent": 50}, "formula": "Ni3Sn2In2", "started_from": "a measured structure of the plain compound (Jeitschko and Jaberg, Acta Crystallographica B 38, 598, 1982; Crystallography Open Database 2106093)", "space_group_of_that_start": "C2/m", "method": "r²SCAN, at 0 K, with the cell and atoms relaxed and without spin–orbit coupling", "check_against_measurements": {"summary": "For plain compounds the change of volume passed its check against diffraction, where differences between two missed by 1.6 percentage points (root mean square, 106 crystals), or 2.1 for those of Fe and Co (19). So did an additive's effect on it in alloys without Fe or Co, missing by 0.8 in 10 series. The heat was compared with calorimetry on 52 crystals, and on 11 additions, whose effects it missed by 3.7 kJ for each mole of atoms, against a bar of 2.5, and the energy above rivals is unchecked.", "properties": {"change of volume": {"bar": "missed, with an error in an additive's effect of 1.01 percentage points in alloys with Fe or Co, the only ones that missed, against a bar of 1 and 1.7 for predicting no change", "least_change_taken_as_resolved": "2.2 percentage points"}, "heat of reaction": {"bar": "missed, with an error in a change of 11 kJ for each mole of atoms, against a bar of 8 and 27 for predicting no change", "least_change_taken_as_resolved": "11.1 kJ/mol of atoms"}}}, "warnings": "The compound is in the lowest of the ordered structures that were tried, which isn't always the one that is known, and it may form only when hot or under pressure. Most measured compounds of Cu, Ni, Fe and Co give out more heat than is calculated, so a positive heat needn't mean that one doesn't form. The rivals are the elements and a list of binary compounds, calculated in the same way, with no solid solutions or ternary compounds. Phonons aren't tested.", "volume_change_on_forming_from_the_solid_elements_percent": -10.76, "heat_of_formation_kJ_per_mole_of_atoms": -20.98, "energy_above_its_rivals_kJ_per_mole_of_atoms": 2.16, "rivals_lowest_mixture_by_shares_of_the_atoms": {"Ni2In3": 0.143, "Ni3In7": 0.286, "NiSn": 0.571}, "largest_move_of_an_atom_on_relaxing_angstrom": 0.07, "largest_strain_of_the_cells_shape_percent": 3.0, "passes_the_test_of_stability": true, "test_of_stability": "On relaxing, no atom moves by over 0.6 Å and the cell's shape strains by at most 12%. The crystal also lies at most 5 kJ for each mole of atoms above its rivals, or, if the compound without additives already lies above its own rivals, at most 5 kJ more than that.", "volume_cubic_angstrom_per_atom": 17.748, "density_g_per_cm3": 8.596, "structure_before_relaxing": {"cell_angstrom": [[6.0907, -2.0246, 0.0], [6.0907, 2.0246, 0.0], [-1.3472, 0.0, 5.0277]], "symbols": ["Ni", "Ni", "Ni", "In", "In", "Sn", "Sn"], "fractional_positions": [[0.0, 0.0, 0.0], [0.2147, 0.2147, 0.3369], [0.7853, 0.7853, 0.6631], [0.1718, 0.1718, 0.8123], [0.8282, 0.8282, 0.1877], [0.4286, 0.4286, 0.6864], [0.5714, 0.5714, 0.3136]]}, "structure_after_relaxing": {"cell_angstrom": [[6.1056, -2.042, -0.1564], [6.1056, 2.042, -0.1564], [-1.478, 0.0, 5.0203]], "symbols": ["Ni", "Ni", "Ni", "In", "In", "Sn", "Sn"], "fractional_positions": [[0.0, 0.0, 0.0], [0.20914, 0.20914, 0.33718], [0.79086, 0.79086, 0.66282], [0.17238, 0.17238, 0.81006], [0.82762, 0.82762, 0.18994], [0.42441, 0.42441, 0.68437], [0.57559, 0.57559, 0.31563]]}, "additives_sites": "One ordered arrangement, the lowest that the learned potential PET-MAD found on relaxing candidates. It also gave the starting volume.", "unused_percentage": "Where the design's additive is \"none\", nothing is added, and the percentage beside it has no effect.", "run_times": ["search of arrangements with the learned potential PET-MAD (21 atoms): 67 s on 16 vCPUs (AMD EPYC).", "r²SCAN relaxation of the cell, 2 runs (7 atoms): 248 to 320 s each on 16 vCPUs (Intel Xeon).", "r²SCAN bands in the DFT code (7 atoms): 54 s on 16 vCPUs (Intel Xeon)."]}